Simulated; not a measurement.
{"formula": "Ir4PdGa5", "space_group": "P4/mmm", "property": "optical response and colour of a metal", "method": {"name": "r²SCAN", "program": "dft", "known_error": "In our tests on 21 metals, its reflectance near 633 nm missed the measured one by 4 percentage points in the median, but by 19 to 28 in copper, TiN and AuAl₂, and in an earlier test by 38 in VN."}, "notes": ["The spectrum is that of independent particles, without local fields or spin–orbit coupling. The free electrons' damping isn't calculated, but taken as 0.1 eV. The transitions between bands are smeared by 0.1 eV, and their lifetimes, which would smooth peaks and dips, are left out.", "A reflectance is a flat surface's at normal incidence, and the colour is that of its mirror reflection in daylight. They and ε are means over polarisations. The film is free-standing and has that mean ε, and the sunlight is AM1.5G. The sphere is far smaller than the wavelength, and a value for a range is a mean over photon energy. The dip is the lowest clear local minimum from 390 to 750 nm, and its place is only rough.", "The lowest plasmon is taken as the first energy at which ε₁ rises through zero with an ε₂ under 2, or under 5 if that zero is sharp. The strongest peak of energy loss can lie far higher. Over 8 eV ε₁ often grazes zero, so the plasmon can be many eV wide, and another zero could have counted. Its energy hasn't been tested against measurement."], "values": {"unscreened_plasma_energy_of_free_electrons_eV": 5.57, "least_unscreened_plasma_energy_over_polarisations_eV": 5.33, "polarisation_of_plasmon_and_onset": "along c", "lowest_plasmon_eV": 20.24, "interband_onset_eV": null, "reflectance_percent": {"450 nm": 41, "550 nm": 48, "633 nm": 53, "650 nm": 54}, "permittivity_at_633_nm": {"ε1": -0.44, "ε2": 14}, "dip_in_reflectance": {"wavelength_nm": 410, "reflectance_percent": 39}, "interband_ε2": {"0.5 eV": 40, "0.75 eV": 28, "1 eV": 28, "1.25 eV": 23, "1.5 eV": 16, "2 eV": 14, "3 eV": 11, "5 eV": 7.9}, "plasmonic_quality_−ε1/ε2_at_633_nm": 0.03, "colour_CIELAB": {"L*": 75, "a*": 2, "b*": 8, "C*": 8}, "sunlight_absorbed_by_an_opaque_piece_percent": 42, "daylight_through_a_10_nm_film_percent": 34, "width_of_hyperbolic_range_eV": 0.0, "absorption_of_a_small_sphere_in_water_um2_per_um3": {"400 to 700 nm": 18, "700 to 1350 nm": 6.1}, "mean_interband_ε2_from_800_to_2500_nm": 26}, "structure": {"cell": {"a": 2.93, "c": 16.338}, "sites": [["Ir", "2g", 0, 0, 0.2039], ["Ir", "2g", 0, 0, 0.4019], ["Pd", "1a", 0, 0, 0], ["Ga", "1d", 0.5, 0.5, 0.5], ["Ga", "2h", 0.5, 0.5, 0.1056], ["Ga", "2h", 0.5, 0.5, 0.3033]], "relaxed_in": "r²SCAN", "starting_structure": "a calculated one from the Alexandria database"}, "ground_state": {"method": "r²SCAN", "program": "dft", "energy_above_hull_meV_per_atom": 23, "magnetic_order": "none"}, "notes_on_the_results": {"notes": ["The free electrons' plasma energy is 5.57 eV (5.3 across c and 6.0 along c). The plasmon is given for light polarised along c, where the crystal conducts best. That polarisation's ε₁ first rises through zero at 2.74 eV, but with an ε₂ of 8.2 that is too damped to count as a plasmon. The lowest zero that is sharp, or has little loss, is the plasmon at 20.24 eV.", "Up to 8 eV, the mean ε₂ of the transitions between bands has a local peak of 12 at 7.2 eV. For light polarised along c, the ε₂ of the transitions between bands is already over 1 at 0.3 eV, the lowest energy that is looked at, so no onset is given. A clear window, in which it stays under 1 just above the plasmon, is looked for only where the plasmon lies under 5 eV.", "At 633 nm, by axis, ε is 3.7 + 16i across c and −8.8 + 9.9i along c. Depending on the polarisation, it reflects 47% across c and 65% along c, a contrast of 19 points by the unrounded values.", "The absorption of a small sphere of it in water has no strong, clear peak between 0.5 and 5 eV, but rises to 45 μm² per μm³ by 5 eV. The sphere's plasmon needs ε₁ near −3.5 and a small ε₂.", "From 1.28 eV to 2.73 eV, ε₁ is negative for one polarisation and positive for another, and that is the widest of several such stretches. But to count as hyperbolic it has to be larger in size than ε₂ in both, and no such range is 0.05 eV wide. Within that stretch it comes nearest at 2.39 eV, where ε is 3.8 + 14i across c and −2.6 + 8.8i along c."]}, "run_times": {"this_property": ["r²SCAN single point with independent-particle optics (10 atoms, 484 k-points, 242-point k-mesh for the optics, 147 bands, k·p interpolation between the k-points): 2.4 min on 4 vCPUs (AMD EPYC)."]}}